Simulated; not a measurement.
{"material": "amorphous Sn₀.₆Zr₀.₄O₂ on 4H-SiC", "family": "amorphous insulators on GaN and silicon carbide", "design": {"channel": "4H-SiC", "host": "Sn", "guest": "Zr", "share": 0.4, "nitrogen": 0}, "what": "one periodic stack of amorphous Sn₀.₆Zr₀.₄O₂ and 4H-SiC(0001), with two interfaces", "formula": "Sn20Zr13C120H24O78Si120", "method": "Quenched from the melt with the learned potential PET-MAD, and partly relaxed in r²SCAN with the channel's inner planes held. The barriers use this stack's line-up, HSE06 edges for the channel, and dielectric-dependent PBE0 edges for the vibrating glass. The channel is two mirrored halves, whose backs are capped with hydrogen and face each other across a gap.", "check_against_measurements": {"summary": "Barriers for holes were compared with 18 photoemission values from three groups, mostly of simple oxides on GaN. A change of insulator within one group's values was 0.63 eV off, against 1.03 eV for predicting no change, but among the metal oxides alone it was hardly better than predicting no change. Barriers for electrons failed the same check (1.6 eV off, no better than no change), and oxynitrides, the interface's own dipole and the other properties are unchecked.", "properties": {"barrier for holes": {"bar": "missed, with an error in a change of 0.63 eV, where 0.5 was allowed and predicting no change gives 1.03", "least_change_taken_as_resolved": "0.65 eV"}}, "failed": {"barrier for electrons": "an error in a change of 1.63 eV, against a bar of 0.50 and 1.60 for predicting no change"}}, "known_limit": "Against 12 measured cases on GaN and SiC, ten of this method's conduction edges were within about 0.8 eV, as often high as low. MgO's was about 3 eV too low, and that of an oxide of Al and Ti 1.5 eV too high. So a change in the barrier for electrons between insulators was no better than predicting none.", "caveats": ["By our own rule, a cell is partly crystallised if its cations' strongest Bragg peak is over half a perfect crystal's. Glassy ones have 0.15 to 0.4 of it, and some lie between.", "The hybrid's gaps of these glasses can miss those of real films by about 2 eV either way. Silica's is 9.9 eV against a measured 8.9 (Afanas'ev and Stesmans, 2000), and MgO's barriers on GaN are 2.3 eV for holes and 0.1 for electrons, against a measured 1.2 and 2.8 (Supardan and colleagues, 2019)."], "quench_ps": 13.8, "partly_crystallised": false, "strongest_bragg_peak_of_the_cations": 0.353, "barriers_ev": {"electrons": -0.679, "holes": 1.815}, "r2scan_gap_at_one_k_point_ev": 1.713, "largest_force_left_ev_angstrom": 0.393, "structure_from_learned_potential": {"lattice_angstrom": [[9.228, 5.328, 0.0], [-9.228, 5.328, 0.0], [0.0, 0.0, 44.479]], "sites_fractional": [["Si", 0.9968, 0.4992, 0.6163], ["Si", 0.1672, 0.8323, 0.6176], ["Si", 0.9964, 0.9991, 0.6155], ["Si", 0.164, 0.3336, 0.6153], ["Si", 0.3344, 0.6704, 0.6155], ["Si", 0.3291, 0.1662, 0.6176], ["Si", 0.4994, 0.5007, 0.6163], ["Si", 0.6639, 0.8316, 0.6157], ["Si", 0.4992, 0.0019, 0.6185], ["Si", 0.6654, 0.332, 0.6178], ["Si", 0.8289, 0.6639, 0.6168], ["Si", 0.8284, 0.1608, 0.6156], ["C", 0.1657, 0.666, 0.6021], ["C", 0.3325, 0.0009, 0.6031], ["C", 0.1641, 0.1666, 0.602], ["C", 0.3324, 0.5011, 0.6024], ["C", 0.4994, 0.8362, 0.6022], ["C", 0.498, 0.3327, 0.6032], ["C", 0.6643, 0.6654, 0.6018], ["C", 0.8305, 0.9962, 0.6009], ["C", 0.6637, 0.1658, 0.6025], ["C", 0.8304, 0.4986, 0.6023], ["C", 0.999, 0.8318, 0.6033], ["C", 0.9967, 0.3315, 0.6023], ["Si", 0.1665, 0.6668, 0.5598], ["Si", 0.3335, 0.0003, 0.5604], ["Si", 0.1663, 0.1665, 0.5596], ["Si", 0.3333, 0.5003, 0.5596], ["Si", 0.4999, 0.8345, 0.5598], ["Si", 0.4998, 0.333, 0.5603], ["Si", 0.6663, 0.6663, 0.5596], ["Si", 0.8327, 0.9992, 0.5592], ["Si", 0.6655, 0.1664, 0.5601], ["Si", 0.8325, 0.4995, 0.56], ["Si", 0.9999, 0.8329, 0.5602], ["Si", 0.9992, 0.333, 0.5597], ["C", 0.1667, 0.5, 0.5455], ["C", 0.3333, 0.8333, 0.5455], ["C", 0.1667, 1.0, 0.5455], ["C", 0.3333, 0.3333, 0.5455], ["C", 0.5, 0.6667, 0.5455], ["C", 0.5, 0.1667, 0.5455], ["C", 0.6667, 0.5, 0.5455], ["C", 0.8333, 0.8333, 0.5455], ["C", 0.6667, 1.0, 0.5455], ["C", 0.8333, 0.3333, 0.5455], ["C", 0.0, 0.6667, 0.5455], ["C", 0.0, 0.1667, 0.5455], ["Si", 0.1667, 0.5, 0.5029], ["Si", 0.3333, 0.8333, 0.5029], ["Si", 0.1667, 1.0, 0.5029], ["Si", 0.3333, 0.3333, 0.5029], ["Si", 0.5, 0.6667, 0.5029], ["Si", 0.5, 0.1667, 0.5029], ["Si", 0.6667, 0.5, 0.5029], ["Si", 0.8333, 0.8333, 0.5029], ["Si", 0.6667, 1.0, 0.5029], ["Si", 0.8333, 0.3333, 0.5029], ["Si", 0.0, 0.6667, 0.5029], ["Si", 0.0, 0.1667, 0.5029], ["C", 0.1667, 0.6667, 0.4887], ["C", 0.3333, 0.0, 0.4887], ["C", 0.1667, 0.1667, 0.4887], ["C", 0.3333, 0.5, 0.4887], ["C", 0.5, 0.8333, 0.4887], ["C", 0.5, 0.3333, 0.4887], ["C", 0.6667, 0.6667, 0.4887], ["C", 0.8333, 0.0, 0.4887], ["C", 0.6667, 0.1667, 0.4887], ["C", 0.8333, 0.5, 0.4887], ["C", 0.0, 0.8333, 0.4887], ["C", 0.0, 0.3333, 0.4887], ["Si", 0.1667, 0.6667, 0.4463], ["Si", 0.3333, 0.0, 0.4463], ["Si", 0.1667, 0.1667, 0.4463], ["Si", 0.3333, 0.5, 0.4463], ["Si", 0.5, 0.8333, 0.4463], ["Si", 0.5, 0.3333, 0.4463], ["Si", 0.6667, 0.6667, 0.4463], ["Si", 0.8333, 0.0, 0.4463], ["Si", 0.6667, 0.1667, 0.4463], ["Si", 0.8333, 0.5, 0.4463], ["Si", 0.0, 0.8333, 0.4463], ["Si", 0.0, 0.3333, 0.4463], ["C", 1.0, 0.5, 0.4323], ["C", 0.1667, 0.8333, 0.4323], ["C", 0.0, 0.0, 0.4323], ["C", 0.1667, 0.3333, 0.4323], ["C", 0.3333, 0.6667, 0.4323], ["C", 0.3333, 0.1667, 0.4323], ["C", 0.5, 0.5, 0.4323], ["C", 0.6667, 0.8333, 0.4323], ["C", 0.5, 1.0, 0.4323], ["C", 0.6667, 0.3333, 0.4323], ["C", 0.8333, 0.6667, 0.4323], ["C", 0.8333, 0.1667, 0.4323], ["Si", 1.0, 0.5, 0.3897], ["Si", 0.1667, 0.8333, 0.3897], ["Si", 0.0, 0.0, 0.3897], ["Si", 0.1667, 0.3333, 0.3897], ["Si", 0.3333, 0.6667, 0.3897], ["Si", 0.3333, 0.1667, 0.3897], ["Si", 0.5, 0.5, 0.3897], ["Si", 0.6667, 0.8333, 0.3897], ["Si", 0.5, 1.0, 0.3897], ["Si", 0.6667, 0.3333, 0.3897], ["Si", 0.8333, 0.6667, 0.3897], ["Si", 0.8333, 0.1667, 0.3897], ["C", 0.1667, 0.6667, 0.3755], ["C", 0.3333, 0.0, 0.3755], ["C", 0.1667, 0.1667, 0.3755], ["C", 0.3333, 0.5, 0.3755], ["C", 0.5, 0.8333, 0.3755], ["C", 0.5, 0.3333, 0.3755], ["C", 0.6667, 0.6667, 0.3755], ["C", 0.8333, 0.0, 0.3755], ["C", 0.6667, 0.1667, 0.3755], ["C", 0.8333, 0.5, 0.3755], ["C", 0.0, 0.8333, 0.3755], ["C", 0.0, 0.3333, 0.3755], ["H", 0.1667, 0.6667, 0.3514], ["H", 0.3333, 0.0, 0.3514], ["H", 0.1667, 0.1667, 0.3514], ["H", 0.3333, 0.5, 0.3514], ["H", 0.5, 0.8333, 0.3514], ["H", 0.5, 0.3333, 0.3514], ["H", 0.6667, 0.6667, 0.3514], ["H", 0.8333, 0.0, 0.3514], ["H", 0.6667, 0.1667, 0.3514], ["H", 0.8333, 0.5, 0.3514], ["H", 0.0, 0.8333, 0.3514], ["H", 0.0, 0.3333, 0.3514], ["Si", 0.0028, 0.5047, 0.9998], ["Si", 0.1705, 0.8411, 0.9986], ["Si", 0.999, 0.0028, 0.999], ["Si", 0.1678, 0.3372, 0.0003], ["Si", 0.3365, 0.6711, 0.9997], ["Si", 0.3377, 0.1737, 0.0005], ["Si", 0.502, 0.5056, 0.0006], ["Si", 0.6673, 0.8381, 0.0], ["Si", 0.4994, 0.0054, 0.9995], ["Si", 0.6691, 0.3392, 0.0009], ["Si", 0.8361, 0.673, 0.9986], ["Si", 0.8333, 0.1712, 0.9991], ["C", 0.1689, 0.6723, 0.0133], ["C", 0.3348, 0.0052, 0.0143], ["C", 0.1669, 0.1683, 0.0137], ["C", 0.3347, 0.5031, 0.0145], ["C", 0.5018, 0.8394, 0.014], ["C", 0.5031, 0.3395, 0.0146], ["C", 0.6697, 0.6715, 0.0138], ["C", 0.8345, 0.0048, 0.0138], ["C", 0.6674, 0.171, 0.0139], ["C", 0.8356, 0.5062, 0.0136], ["C", 0.0011, 0.8373, 0.0131], ["C", 0.0002, 0.3366, 0.0139], ["Si", 0.1672, 0.6678, 0.056], ["Si", 0.3334, 0.0005, 0.0565], ["Si", 0.1663, 0.1664, 0.0563], ["Si", 0.3335, 0.5005, 0.0566], ["Si", 0.5003, 0.8345, 0.0563], ["Si", 0.5005, 0.3343, 0.0568], ["Si", 0.6675, 0.6675, 0.0564], ["Si", 0.8336, 0.001, 0.0563], ["Si", 0.6668, 0.1671, 0.0564], ["Si", 0.8338, 0.5015, 0.0564], ["Si", 0.0001, 0.8339, 0.056], ["Si", 0.9999, 0.3337, 0.0563], ["C", 0.1667, 0.5, 0.0706], ["C", 0.3333, 0.8333, 0.0706], ["C", 0.1667, 1.0, 0.0706], ["C", 0.3333, 0.3333, 0.0706], ["C", 0.5, 0.6667, 0.0706], ["C", 0.5, 0.1667, 0.0706], ["C", 0.6667, 0.5, 0.0706], ["C", 0.8333, 0.8333, 0.0706], ["C", 0.6667, 1.0, 0.0706], ["C", 0.8333, 0.3333, 0.0706], ["C", 0.0, 0.6667, 0.0706], ["C", 0.0, 0.1667, 0.0706], ["Si", 0.1667, 0.5, 0.1132], ["Si", 0.3333, 0.8333, 0.1132], ["Si", 0.1667, 1.0, 0.1132], ["Si", 0.3333, 0.3333, 0.1132], ["Si", 0.5, 0.6667, 0.1132], ["Si", 0.5, 0.1667, 0.1132], ["Si", 0.6667, 0.5, 0.1132], ["Si", 0.8333, 0.8333, 0.1132], ["Si", 0.6667, 1.0, 0.1132], ["Si", 0.8333, 0.3333, 0.1132], ["Si", 0.0, 0.6667, 0.1132], ["Si", 0.0, 0.1667, 0.1132], ["C", 0.1667, 0.6667, 0.1274], ["C", 0.3333, 0.0, 0.1274], ["C", 0.1667, 0.1667, 0.1274], ["C", 0.3333, 0.5, 0.1274], ["C", 0.5, 0.8333, 0.1274], ["C", 0.5, 0.3333, 0.1274], ["C", 0.6667, 0.6667, 0.1274], ["C", 0.8333, 0.0, 0.1274], ["C", 0.6667, 0.1667, 0.1274], ["C", 0.8333, 0.5, 0.1274], ["C", 0.0, 0.8333, 0.1274], ["C", 0.0, 0.3333, 0.1274], ["Si", 0.1667, 0.6667, 0.1698], ["Si", 0.3333, 0.0, 0.1698], ["Si", 0.1667, 0.1667, 0.1698], ["Si", 0.3333, 0.5, 0.1698], ["Si", 0.5, 0.8333, 0.1698], ["Si", 0.5, 0.3333, 0.1698], ["Si", 0.6667, 0.6667, 0.1698], ["Si", 0.8333, 0.0, 0.1698], ["Si", 0.6667, 0.1667, 0.1698], ["Si", 0.8333, 0.5, 0.1698], ["Si", 0.0, 0.8333, 0.1698], ["Si", 0.0, 0.3333, 0.1698], ["C", 1.0, 0.5, 0.1839], ["C", 0.1667, 0.8333, 0.1839], ["C", 0.0, 0.0, 0.1839], ["C", 0.1667, 0.3333, 0.1839], ["C", 0.3333, 0.6667, 0.1839], ["C", 0.3333, 0.1667, 0.1839], ["C", 0.5, 0.5, 0.1839], ["C", 0.6667, 0.8333, 0.1839], ["C", 0.5, 1.0, 0.1839], ["C", 0.6667, 0.3333, 0.1839], ["C", 0.8333, 0.6667, 0.1839], ["C", 0.8333, 0.1667, 0.1839], ["Si", 1.0, 0.5, 0.2264], ["Si", 0.1667, 0.8333, 0.2264], ["Si", 0.0, 0.0, 0.2264], ["Si", 0.1667, 0.3333, 0.2264], ["Si", 0.3333, 0.6667, 0.2264], ["Si", 0.3333, 0.1667, 0.2264], ["Si", 0.5, 0.5, 0.2264], ["Si", 0.6667, 0.8333, 0.2264], ["Si", 0.5, 1.0, 0.2264], ["Si", 0.6667, 0.3333, 0.2264], ["Si", 0.8333, 0.6667, 0.2264], ["Si", 0.8333, 0.1667, 0.2264], ["C", 0.1667, 0.6667, 0.2406], ["C", 0.3333, 0.0, 0.2406], ["C", 0.1667, 0.1667, 0.2406], ["C", 0.3333, 0.5, 0.2406], ["C", 0.5, 0.8333, 0.2406], ["C", 0.5, 0.3333, 0.2406], ["C", 0.6667, 0.6667, 0.2406], ["C", 0.8333, 0.0, 0.2406], ["C", 0.6667, 0.1667, 0.2406], ["C", 0.8333, 0.5, 0.2406], ["C", 0.0, 0.8333, 0.2406], ["C", 0.0, 0.3333, 0.2406], ["H", 0.1667, 0.6667, 0.2647], ["H", 0.3333, 0.0, 0.2647], ["H", 0.1667, 0.1667, 0.2647], ["H", 0.3333, 0.5, 0.2647], ["H", 0.5, 0.8333, 0.2647], ["H", 0.5, 0.3333, 0.2647], ["H", 0.6667, 0.6667, 0.2647], ["H", 0.8333, 0.0, 0.2647], ["H", 0.6667, 0.1667, 0.2647], ["H", 0.8333, 0.5, 0.2647], ["H", 0.0, 0.8333, 0.2647], ["H", 0.0, 0.3333, 0.2647], ["O", 0.5005, 0.186, 0.9159], ["Zr", 0.1394, 0.5133, 0.8809], ["O", 0.8176, 0.1407, 0.6514], ["O", 0.7627, 0.1078, 0.789], ["Zr", 0.2181, 0.6608, 0.7467], ["O", 0.3255, 0.2071, 0.7578], ["O", 0.6735, 0.3464, 0.9631], ["O", 0.5501, 0.3741, 0.7045], ["O", 0.8369, 0.5478, 0.7096], ["O", 0.2883, 0.0809, 0.8144], ["O", 0.3135, 0.6565, 0.9014], ["Sn", 0.2718, 0.0046, 0.7417], ["O", 0.6784, 0.2326, 0.8487], ["O", 0.4495, 0.9134, 0.8388], ["O", 0.9691, 0.1214, 0.704], ["Zr", 0.1471, 0.1371, 0.7992], ["O", 0.8214, 0.6604, 0.6532], ["O", 0.9551, 0.6559, 0.7705], ["O", 0.4985, 0.5118, 0.6538], ["Sn", 0.2584, 0.4864, 0.8035], ["O", 0.1357, 0.0103, 0.7093], ["O", 0.8917, 0.0463, 0.9095], ["O", 0.3282, 0.5193, 0.7594], ["Sn", 0.4947, 0.3567, 0.9338], ["O", 0.19, 0.5694, 0.6999], ["O", 0.4189, 0.0434, 0.7087], ["Sn", 0.6848, 0.586, 0.6871], ["Sn", 0.7006, 0.4036, 0.8714], ["O", 0.3822, 0.429, 0.9107], ["O", 0.7005, 0.994, 0.7207], ["Zr", 0.6073, 0.2231, 0.6953], ["O", 0.0989, 0.9561, 0.7686], ["Sn", 0.9757, 0.5987, 0.8118], ["Zr", 0.31, 0.3356, 0.8629], ["O", 0.9985, 0.1384, 0.7601], ["Sn", 0.8155, 0.8525, 0.9322], ["O", 0.1811, 0.8639, 0.9623], ["O", 0.5127, 0.5988, 0.7084], ["O", 0.114, 0.3287, 0.8942], ["Sn", 0.7358, 0.9089, 0.8018], ["O", 0.3498, 0.6708, 0.964], ["Zr", 0.8538, 0.1969, 0.742], ["O", 0.8261, 0.1715, 0.9622], ["Zr", 0.8713, 0.272, 0.8203], ["O", 0.5423, 0.7848, 0.7829], ["O", 0.1152, 0.7835, 0.8335], ["Zr", 0.4494, 0.64, 0.9284], ["O", 0.8014, 0.329, 0.9087], ["O", 0.5065, 0.5088, 0.9635], ["O", 0.2731, 0.3412, 0.7057], ["Sn", 0.1569, 0.1616, 0.6796], ["O", 0.9999, 0.5031, 0.6523], ["O", 0.9912, 0.0097, 0.6527], ["O", 0.8556, 0.1519, 0.8563], ["Zr", 0.0866, 0.1962, 0.9291], ["Sn", 0.9704, 0.4739, 0.6952], ["Sn", 0.666, 0.155, 0.9348], ["O", 0.0116, 0.6005, 0.9023], ["O", 0.9985, 0.504, 0.9633], ["Sn", 0.8601, 0.5113, 0.9357], ["O", 0.4945, 0.9982, 0.6558], ["O", 0.9869, 0.0011, 0.9615], ["O", 0.4959, 0.0197, 0.9626], ["Zr", 0.2991, 0.0035, 0.9289], ["O", 0.7882, 0.846, 0.7632], ["O", 0.6394, 0.7352, 0.9092], ["Sn", 0.3078, 0.9129, 0.8125], ["O", 0.3152, 0.166, 0.6542], ["O", 0.8483, 0.5962, 0.8507], ["O", 0.3479, 0.6805, 0.653], ["Sn", 0.7988, 0.9842, 0.6788], ["O", 0.6928, 0.5001, 0.9117], ["O", 0.6982, 0.8858, 0.8473], ["O", 0.6627, 0.3282, 0.6544], ["O", 0.5896, 0.9936, 0.9058], ["Sn", 0.332, 0.5161, 0.6792], ["O", 0.1629, 0.3299, 0.9641], ["O", 0.2841, 0.5129, 0.8492], ["O", 0.6653, 0.8326, 0.9635], ["Sn", 0.9227, 0.0087, 0.8632], ["O", 0.1824, 0.8274, 0.654], ["Sn", 0.7796, 0.4743, 0.7549], ["O", 0.7886, 0.8094, 0.7061], ["O", 0.3238, 0.3452, 0.8136], ["O", 0.8116, 0.4037, 0.7973], ["O", 0.0067, 0.4742, 0.8434], ["O", 0.1769, 0.7907, 0.7201], ["Zr", 0.326, 0.8408, 0.6847], ["O", 0.502, 0.3594, 0.8639], ["O", 0.3246, 0.8841, 0.7693], ["O", 0.3537, 0.1887, 0.964], ["Zr", 0.5925, 0.7779, 0.7393], ["O", 0.6612, 0.8255, 0.6525], ["O", 0.9257, 0.8494, 0.89], ["Zr", 0.6233, 0.0234, 0.863], ["O", 0.9929, 0.4376, 0.7411], ["O", 0.4119, 0.7745, 0.722], ["Sn", 0.0331, 0.7587, 0.8753], ["O", 0.0629, 0.3041, 0.8049], ["O", 0.8421, 0.6775, 0.9603], ["Sn", 0.4261, 0.4022, 0.7397], ["O", 0.9391, 0.9746, 0.8177], ["O", 0.6812, 0.263, 0.7426], ["O", 0.2258, 0.8886, 0.8929], ["O", 0.184, 0.6247, 0.7944], ["O", 0.2109, 0.1248, 0.9148], ["O", 0.6223, 0.5279, 0.7577], ["Sn", 0.9617, 0.9573, 0.737], ["O", 0.8205, 0.265, 0.6983], ["O", 0.1742, 0.3396, 0.6529], ["O", 0.1344, 0.1445, 0.8531]]}, "structure_after_r2scan": {"lattice_angstrom": [[9.228, 5.328, 0.0], [-9.228, 5.328, 0.0], [0.0, 0.0, 44.479]], "sites_fractional": [["Si", 0.0005, 0.5007, 0.6174], ["Si", 0.17, 0.8319, 0.6165], ["Si", 0.0, 0.9999, 0.6149], ["Si", 0.1682, 0.332, 0.6163], ["Si", 0.334, 0.6657, 0.6154], ["Si", 0.3318, 0.1636, 0.6166], ["Si", 0.5005, 0.4984, 0.6154], ["Si", 0.6655, 0.8312, 0.6162], ["Si", 0.5012, 0.0005, 0.6175], ["Si", 0.6684, 0.3322, 0.6176], ["Si", 0.8299, 0.6626, 0.6175], ["Si", 0.8294, 0.1619, 0.6163], ["C", 0.1672, 0.6646, 0.602], ["C", 0.3348, 0.9995, 0.6023], ["C", 0.1669, 0.1661, 0.6017], ["C", 0.3336, 0.499, 0.6022], ["C", 0.4998, 0.8333, 0.6024], ["C", 0.5008, 0.3314, 0.603], ["C", 0.6659, 0.6651, 0.602], ["C", 0.8326, 0.9976, 0.6016], ["C", 0.6658, 0.1664, 0.6026], ["C", 0.8331, 0.4983, 0.6028], ["C", 0.9999, 0.8308, 0.6036], ["C", 0.9996, 0.3316, 0.6037], ["Si", 0.1667, 0.6663, 0.5597], ["Si", 0.3339, 0.0, 0.5599], ["Si", 0.1667, 0.1666, 0.5594], ["Si", 0.3333, 0.4999, 0.5595], ["Si", 0.4999, 0.8337, 0.5598], ["Si", 0.5005, 0.3329, 0.56], ["Si", 0.6667, 0.6665, 0.5597], ["Si", 0.8329, 0.9994, 0.5594], ["Si", 0.6661, 0.1668, 0.5599], ["Si", 0.8331, 0.4995, 0.5601], ["Si", 0.9998, 0.8324, 0.5602], ["Si", 0.9998, 0.333, 0.5603], ["C", 0.1667, 0.5, 0.5455], ["C", 0.3333, 0.8333, 0.5455], ["C", 0.1667, 1.0, 0.5455], ["C", 0.3333, 0.3333, 0.5455], ["C", 0.5, 0.6667, 0.5455], ["C", 0.5, 0.1667, 0.5455], ["C", 0.6667, 0.5, 0.5455], ["C", 0.8333, 0.8333, 0.5455], ["C", 0.6667, 1.0, 0.5455], ["C", 0.8333, 0.3333, 0.5455], ["C", 0.0, 0.6667, 0.5455], ["C", 0.0, 0.1667, 0.5455], ["Si", 0.1667, 0.5, 0.5029], ["Si", 0.3333, 0.8333, 0.5029], ["Si", 0.1667, 1.0, 0.5029], ["Si", 0.3333, 0.3333, 0.5029], ["Si", 0.5, 0.6667, 0.5029], ["Si", 0.5, 0.1667, 0.5029], ["Si", 0.6667, 0.5, 0.5029], ["Si", 0.8333, 0.8333, 0.5029], ["Si", 0.6667, 1.0, 0.5029], ["Si", 0.8333, 0.3333, 0.5029], ["Si", 0.0, 0.6667, 0.5029], ["Si", 0.0, 0.1667, 0.5029], ["C", 0.1667, 0.6667, 0.4887], ["C", 0.3333, 0.0, 0.4887], ["C", 0.1667, 0.1667, 0.4887], ["C", 0.3333, 0.5, 0.4887], ["C", 0.5, 0.8333, 0.4887], ["C", 0.5, 0.3333, 0.4887], ["C", 0.6667, 0.6667, 0.4887], ["C", 0.8333, 0.0, 0.4887], ["C", 0.6667, 0.1667, 0.4887], ["C", 0.8333, 0.5, 0.4887], ["C", 0.0, 0.8333, 0.4887], ["C", 0.0, 0.3333, 0.4887], ["Si", 0.1667, 0.6667, 0.4463], ["Si", 0.3333, 0.0, 0.4463], ["Si", 0.1667, 0.1667, 0.4463], ["Si", 0.3333, 0.5, 0.4463], ["Si", 0.5, 0.8333, 0.4463], ["Si", 0.5, 0.3333, 0.4463], ["Si", 0.6667, 0.6667, 0.4463], ["Si", 0.8333, 0.0, 0.4463], ["Si", 0.6667, 0.1667, 0.4463], ["Si", 0.8333, 0.5, 0.4463], ["Si", 0.0, 0.8333, 0.4463], ["Si", 0.0, 0.3333, 0.4463], ["C", 1.0, 0.5, 0.4323], ["C", 0.1667, 0.8333, 0.4323], ["C", 0.0, 0.0, 0.4323], ["C", 0.1667, 0.3333, 0.4323], ["C", 0.3333, 0.6667, 0.4323], ["C", 0.3333, 0.1667, 0.4323], ["C", 0.5, 0.5, 0.4323], ["C", 0.6667, 0.8333, 0.4323], ["C", 0.5, 1.0, 0.4323], ["C", 0.6667, 0.3333, 0.4323], ["C", 0.8333, 0.6667, 0.4323], ["C", 0.8333, 0.1667, 0.4323], ["Si", 1.0, 0.5, 0.3897], ["Si", 0.1667, 0.8333, 0.3897], ["Si", 0.0, 0.0, 0.3897], ["Si", 0.1667, 0.3333, 0.3897], ["Si", 0.3333, 0.6667, 0.3897], ["Si", 0.3333, 0.1667, 0.3897], ["Si", 0.5, 0.5, 0.3897], ["Si", 0.6667, 0.8333, 0.3897], ["Si", 0.5, 1.0, 0.3897], ["Si", 0.6667, 0.3333, 0.3897], ["Si", 0.8333, 0.6667, 0.3897], ["Si", 0.8333, 0.1667, 0.3897], ["C", 0.1667, 0.6667, 0.3755], ["C", 0.3333, 0.0, 0.3755], ["C", 0.1667, 0.1667, 0.3755], ["C", 0.3333, 0.5, 0.3755], ["C", 0.5, 0.8333, 0.3755], ["C", 0.5, 0.3333, 0.3755], ["C", 0.6667, 0.6667, 0.3755], ["C", 0.8333, 0.0, 0.3755], ["C", 0.6667, 0.1667, 0.3755], ["C", 0.8333, 0.5, 0.3755], ["C", 0.0, 0.8333, 0.3755], ["C", 0.0, 0.3333, 0.3755], ["H", 0.1667, 0.6667, 0.3514], ["H", 0.3333, 0.0, 0.3514], ["H", 0.1667, 0.1667, 0.3514], ["H", 0.3333, 0.5, 0.3514], ["H", 0.5, 0.8333, 0.3514], ["H", 0.5, 0.3333, 0.3514], ["H", 0.6667, 0.6667, 0.3514], ["H", 0.8333, 0.0, 0.3514], ["H", 0.6667, 0.1667, 0.3514], ["H", 0.8333, 0.5, 0.3514], ["H", 0.0, 0.8333, 0.3514], ["H", 0.0, 0.3333, 0.3514], ["Si", 0.0003, 0.501, 0.9994], ["Si", 0.1681, 0.8366, 0.999], ["Si", 0.9966, 0.9978, 0.9996], ["Si", 0.1648, 0.332, 0.9996], ["Si", 0.3344, 0.6668, 0.9989], ["Si", 0.3349, 0.1692, 0.001], ["Si", 0.4995, 0.5022, 0.0006], ["Si", 0.6664, 0.8355, 0.0001], ["Si", 0.4977, 0.0013, 0.9998], ["Si", 0.6673, 0.3353, 0.001], ["Si", 0.8336, 0.6685, 0.9987], ["Si", 0.8319, 0.1669, 0.9992], ["C", 0.1673, 0.6684, 0.0129], ["C", 0.3331, 0.0015, 0.0144], ["C", 0.1651, 0.1648, 0.0137], ["C", 0.3319, 0.4993, 0.0139], ["C", 0.4996, 0.8353, 0.0136], ["C", 0.5012, 0.336, 0.0144], ["C", 0.6678, 0.6683, 0.0136], ["C", 0.8333, 0.0018, 0.014], ["C", 0.6661, 0.1676, 0.0137], ["C", 0.8337, 0.5026, 0.0135], ["C", 0.999, 0.8327, 0.0132], ["C", 0.9988, 0.3337, 0.0134], ["Si", 0.167, 0.667, 0.0559], ["Si", 0.3331, 0.9999, 0.0566], ["Si", 0.166, 0.1659, 0.0564], ["Si", 0.3328, 0.4998, 0.0564], ["Si", 0.4997, 0.8337, 0.0562], ["Si", 0.5002, 0.3338, 0.0568], ["Si", 0.6672, 0.667, 0.0564], ["Si", 0.8335, 0.0006, 0.0564], ["Si", 0.6666, 0.1665, 0.0565], ["Si", 0.8335, 0.501, 0.0564], ["Si", 0.9996, 0.833, 0.0562], ["Si", 0.9997, 0.3332, 0.0562], ["C", 0.1667, 0.5, 0.0706], ["C", 0.3333, 0.8333, 0.0706], ["C", 0.1667, 1.0, 0.0706], ["C", 0.3333, 0.3333, 0.0706], ["C", 0.5, 0.6667, 0.0706], ["C", 0.5, 0.1667, 0.0706], ["C", 0.6667, 0.5, 0.0706], ["C", 0.8333, 0.8333, 0.0706], ["C", 0.6667, 1.0, 0.0706], ["C", 0.8333, 0.3333, 0.0706], ["C", 0.0, 0.6667, 0.0706], ["C", 0.0, 0.1667, 0.0706], ["Si", 0.1667, 0.5, 0.1132], ["Si", 0.3333, 0.8333, 0.1132], ["Si", 0.1667, 1.0, 0.1132], ["Si", 0.3333, 0.3333, 0.1132], ["Si", 0.5, 0.6667, 0.1132], ["Si", 0.5, 0.1667, 0.1132], ["Si", 0.6667, 0.5, 0.1132], ["Si", 0.8333, 0.8333, 0.1132], ["Si", 0.6667, 1.0, 0.1132], ["Si", 0.8333, 0.3333, 0.1132], ["Si", 0.0, 0.6667, 0.1132], ["Si", 0.0, 0.1667, 0.1132], ["C", 0.1667, 0.6667, 0.1274], ["C", 0.3333, 0.0, 0.1274], ["C", 0.1667, 0.1667, 0.1274], ["C", 0.3333, 0.5, 0.1274], ["C", 0.5, 0.8333, 0.1274], ["C", 0.5, 0.3333, 0.1274], ["C", 0.6667, 0.6667, 0.1274], ["C", 0.8333, 0.0, 0.1274], ["C", 0.6667, 0.1667, 0.1274], ["C", 0.8333, 0.5, 0.1274], ["C", 0.0, 0.8333, 0.1274], ["C", 0.0, 0.3333, 0.1274], ["Si", 0.1667, 0.6667, 0.1698], ["Si", 0.3333, 0.0, 0.1698], ["Si", 0.1667, 0.1667, 0.1698], ["Si", 0.3333, 0.5, 0.1698], ["Si", 0.5, 0.8333, 0.1698], ["Si", 0.5, 0.3333, 0.1698], ["Si", 0.6667, 0.6667, 0.1698], ["Si", 0.8333, 0.0, 0.1698], ["Si", 0.6667, 0.1667, 0.1698], ["Si", 0.8333, 0.5, 0.1698], ["Si", 0.0, 0.8333, 0.1698], ["Si", 0.0, 0.3333, 0.1698], ["C", 1.0, 0.5, 0.1839], ["C", 0.1667, 0.8333, 0.1839], ["C", 0.0, 0.0, 0.1839], ["C", 0.1667, 0.3333, 0.1839], ["C", 0.3333, 0.6667, 0.1839], ["C", 0.3333, 0.1667, 0.1839], ["C", 0.5, 0.5, 0.1839], ["C", 0.6667, 0.8333, 0.1839], ["C", 0.5, 1.0, 0.1839], ["C", 0.6667, 0.3333, 0.1839], ["C", 0.8333, 0.6667, 0.1839], ["C", 0.8333, 0.1667, 0.1839], ["Si", 1.0, 0.5, 0.2264], ["Si", 0.1667, 0.8333, 0.2264], ["Si", 0.0, 0.0, 0.2264], ["Si", 0.1667, 0.3333, 0.2264], ["Si", 0.3333, 0.6667, 0.2264], ["Si", 0.3333, 0.1667, 0.2264], ["Si", 0.5, 0.5, 0.2264], ["Si", 0.6667, 0.8333, 0.2264], ["Si", 0.5, 1.0, 0.2264], ["Si", 0.6667, 0.3333, 0.2264], ["Si", 0.8333, 0.6667, 0.2264], ["Si", 0.8333, 0.1667, 0.2264], ["C", 0.1667, 0.6667, 0.2406], ["C", 0.3333, 0.0, 0.2406], ["C", 0.1667, 0.1667, 0.2406], ["C", 0.3333, 0.5, 0.2406], ["C", 0.5, 0.8333, 0.2406], ["C", 0.5, 0.3333, 0.2406], ["C", 0.6667, 0.6667, 0.2406], ["C", 0.8333, 0.0, 0.2406], ["C", 0.6667, 0.1667, 0.2406], ["C", 0.8333, 0.5, 0.2406], ["C", 0.0, 0.8333, 0.2406], ["C", 0.0, 0.3333, 0.2406], ["H", 0.1667, 0.6667, 0.2647], ["H", 0.3333, 0.0, 0.2647], ["H", 0.1667, 0.1667, 0.2647], ["H", 0.3333, 0.5, 0.2647], ["H", 0.5, 0.8333, 0.2647], ["H", 0.5, 0.3333, 0.2647], ["H", 0.6667, 0.6667, 0.2647], ["H", 0.8333, 0.0, 0.2647], ["H", 0.6667, 0.1667, 0.2647], ["H", 0.8333, 0.5, 0.2647], ["H", 0.0, 0.8333, 0.2647], ["H", 0.0, 0.3333, 0.2647], ["O", 0.5051, 0.1796, 0.9158], ["Zr", 0.1048, 0.4649, 0.8797], ["O", 0.8051, 0.1401, 0.6524], ["O", 0.752, 0.0594, 0.789], ["Zr", 0.2395, 0.6215, 0.7449], ["O", 0.3312, 0.1758, 0.7603], ["O", 0.6693, 0.3405, 0.963], ["O", 0.5623, 0.3202, 0.7077], ["O", 0.837, 0.5408, 0.7116], ["O", 0.2657, 0.9926, 0.8123], ["O", 0.2858, 0.6123, 0.8983], ["Sn", 0.287, 0.9892, 0.7415], ["O", 0.649, 0.1789, 0.8511], ["O", 0.4302, 0.8581, 0.8366], ["O", 0.9914, 0.1251, 0.7049], ["Zr", 0.1354, 0.0617, 0.8004], ["O", 0.8151, 0.6519, 0.654], ["O", 0.9252, 0.6254, 0.7792], ["O", 0.4992, 0.4976, 0.6532], ["Sn", 0.2214, 0.427, 0.8025], ["O", 0.1558, 0.9977, 0.708], ["O", 0.8826, 0.0098, 0.9089], ["O", 0.3124, 0.4657, 0.7604], ["Sn", 0.4919, 0.3464, 0.9358], ["O", 0.1793, 0.4845, 0.7049], ["O", 0.4323, 0.0109, 0.7106], ["Sn", 0.6696, 0.5061, 0.6818], ["Sn", 0.659, 0.3448, 0.8744], ["O", 0.3664, 0.3987, 0.9115], ["O", 0.7023, 0.0054, 0.7138], ["Zr", 0.6425, 0.1839, 0.6956], ["O", 0.0981, 0.9085, 0.7643], ["Sn", 0.9052, 0.5471, 0.8194], ["Zr", 0.2721, 0.2778, 0.8654], ["O", 0.0133, 0.1068, 0.7619], ["Sn", 0.7999, 0.8233, 0.9332], ["O", 0.178, 0.8564, 0.9624], ["O", 0.5484, 0.5744, 0.7088], ["O", 0.0917, 0.2841, 0.8936], ["Sn", 0.7227, 0.8622, 0.7984], ["O", 0.3448, 0.6631, 0.9629], ["Zr", 0.9021, 0.2136, 0.7428], ["O", 0.8248, 0.1625, 0.9619], ["Zr", 0.8318, 0.2246, 0.8186], ["O", 0.5429, 0.7617, 0.7721], ["O", 0.0933, 0.7196, 0.837], ["Zr", 0.4245, 0.6111, 0.9269], ["O", 0.7982, 0.3111, 0.9087], ["O", 0.5011, 0.5021, 0.9634], ["O", 0.3097, 0.3282, 0.7046], ["Sn", 0.1728, 0.1573, 0.6796], ["O", 0.0081, 0.5137, 0.6535], ["O", 0.9996, 0.0144, 0.6523], ["O", 0.8347, 0.1017, 0.8538], ["Zr", 0.0769, 0.1666, 0.9305], ["Sn", 0.0004, 0.5051, 0.6973], ["Sn", 0.6645, 0.1338, 0.934], ["O", 0.0054, 0.583, 0.9019], ["O", 0.9921, 0.4982, 0.9628], ["Sn", 0.8508, 0.4963, 0.9349], ["O", 0.5013, 0.9997, 0.655], ["O", 0.9829, 0.9881, 0.9621], ["O", 0.4927, 0.0136, 0.9625], ["Zr", 0.3059, 0.9968, 0.931], ["O", 0.7915, 0.8192, 0.7595], ["O", 0.6207, 0.7121, 0.9099], ["Sn", 0.2772, 0.8161, 0.8084], ["O", 0.3214, 0.1563, 0.6531], ["O", 0.7911, 0.5359, 0.8547], ["O", 0.3407, 0.666, 0.6534], ["Sn", 0.8201, 0.9914, 0.6771], ["O", 0.6775, 0.4762, 0.9117], ["O", 0.6776, 0.8337, 0.8445], ["O", 0.671, 0.3344, 0.6555], ["O", 0.5808, 0.9713, 0.9055], ["Sn", 0.3519, 0.5142, 0.6815], ["O", 0.1574, 0.3164, 0.9632], ["O", 0.2432, 0.4508, 0.8481], ["O", 0.6674, 0.8345, 0.9636], ["Sn", 0.896, 0.9549, 0.8621], ["O", 0.1906, 0.83, 0.6529], ["Sn", 0.7824, 0.4462, 0.7557], ["O", 0.8136, 0.8309, 0.7041], ["O", 0.2635, 0.2719, 0.8147], ["O", 0.766, 0.3556, 0.7992], ["O", 0.9705, 0.4241, 0.8435], ["O", 0.1638, 0.7187, 0.713], ["Zr", 0.3339, 0.834, 0.6813], ["O", 0.4633, 0.3038, 0.8637], ["O", 0.3159, 0.8394, 0.7635], ["O", 0.3479, 0.1789, 0.9639], ["Zr", 0.6205, 0.7827, 0.7302], ["O", 0.6655, 0.8315, 0.6529], ["O", 0.9125, 0.8064, 0.8901], ["Zr", 0.599, 0.9697, 0.8619], ["O", 0.0052, 0.4506, 0.7449], ["O", 0.4144, 0.7222, 0.7121], ["Sn", 0.0613, 0.7606, 0.8788], ["O", 0.0125, 0.3007, 0.7932], ["O", 0.836, 0.6694, 0.9595], ["Sn", 0.4352, 0.3717, 0.7414], ["O", 0.9213, 0.9136, 0.8169], ["O", 0.7117, 0.235, 0.7437], ["O", 0.2531, 0.8817, 0.8945], ["O", 0.2159, 0.6107, 0.7939], ["O", 0.2052, 0.1029, 0.9135], ["O", 0.6155, 0.4759, 0.7636], ["Sn", 0.9741, 0.9393, 0.7346], ["O", 0.8646, 0.2881, 0.6997], ["O", 0.1891, 0.3355, 0.6536], ["O", 0.1114, 0.075, 0.8538]]}, "definitions": "The barrier for holes is the channel's valence edge less the insulator's, and that for electrons is the insulator's conduction edge less the channel's. By our own rule, the glass's valence edge passes over one filled level for every 20 anions, which in oxides usually puts it 0.2 to 0.7 eV under the highest, and with nitrogen can put it further. Its conduction edge passes over up to as many empty levels that are spread over fewer than ten atoms.", "run_times": ["r²SCAN and HSE06 on the channel's crystal (8 atoms): 8 s on 16 vCPUs (Intel Xeon).", "melt, quench and vibrations of the glass with PET-MAD, 6 runs (105 atoms): 2,007 to 2,516 s each on 4 vCPUs (AMD EPYC).", "r²SCAN relaxation of the glass in the DFT code, 6 runs (105 atoms): 172 to 466 s each on 16 vCPUs (AMD EPYC, Intel Xeon).", "levels of the glass in the DFT code, once with HSE06 and twice with dielectric-dependent PBE0, 6 runs (105 atoms): 337 to 797 s each on 16 vCPUs (AMD EPYC, Intel Xeon).", "melt and quench of the insulator on the channel with PET-MAD, 10 runs (279 atoms): 1,041 to 1,678 s each on 16 vCPUs (AMD EPYC).", "r²SCAN relaxation of the stack in the DFT code, 10 runs (375 atoms): 223 to 740 s each on 16 vCPUs (Intel Xeon)."]}